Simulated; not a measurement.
{"formula": "TiBe3", "space_group": "R-3m", "property": "a calculation that gave no result", "of": {"calculation": "magnetocrystalline anisotropy", "settings": {"functional": "r2SCAN", "self-consistent": false}}, "method": {"name": "magnetocrystalline anisotropy, for the crystal as relaxed in r²SCAN", "program": "dft"}, "notes": ["The remaining notes are on the crystal's structure and ground state.", "r²SCAN can give a metal moments that are too large, or that the real one lacks, and can choose the wrong order."], "structure": {"cell": {"a": 4.481, "c": 21.153}, "sites": [["Ti", "3a", 0, 0, 0], ["Ti", "6c", 0, 0, 0.1422], ["Be", "3b", 0, 0, 0.5], ["Be", "6c", 0, 0, 0.3339], ["Be", "18h", 0.1656, 0.8344, 0.2521]], "relaxed_in": "r²SCAN", "starting_structure": "a calculated one from the Materials Project"}, "ground_state": {"method": "r²SCAN", "program": "dft", "energy_above_hull_meV_per_atom": 0, "magnetic_order": "ferromagnetic"}, "notes_on_the_results": {"notes": ["The anisotropy is not settled, since the spins' response to spin–orbit coupling could not be solved."]}, "run_times": {"this_calculation": ["r²SCAN single point with force-theorem magnetic anisotropy, stopped by an error (12 atoms, 392 k-points, spin-polarised): 13 s on 16 vCPUs (AMD EPYC)."]}}